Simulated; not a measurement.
{"formula": "Ta2C", "space_group": "P-3m1", "property": "dilute substitutional solute", "of": {"solute": "Se"}, "method": {"name": "r²SCAN supercell, relaxed in a fixed cell and corrected for its strain", "program": "dft", "known_error": "In pure non-magnetic metals, plain r²SCAN missed 22 measured heats of solution by 0.13 eV on average and up to 0.5, 32 changes of volume by 0.6 Å³ and up to 3.8, with transition metals' the worst, and 18 bindings with a vacancy by 0.07 eV and up to 0.2, and all three heats at saturation were 0.3 to 0.7 eV too high; no compound was checked."}, "notes": ["One atom of Se took the place of one of C or Ta in a supercell of 54 atoms that repeats every 9.3 Å, and the atoms were relaxed in the fixed cell. Each of two unlike sites was calculated.", "No site between the atoms was calculated. Each relaxation kept its starting symmetry, so a lower form with less would have been missed. Zero-point motion and the entropy of vibrations are left out.", "The values leave out spin–orbit coupling."], "caution": "Some of these results are doubtful; see the notes after them.", "structure": {"cell": {"a": 3.11, "c": 4.943}, "sites": [["Ta", "2d", "1/3", "2/3", 0.2534], ["C", "1a", 0, 0, 0]], "relaxed_in": "r²SCAN", "starting_structure": "a measured one from the Crystallography Open Database"}, "values": {"replaces": "C", "heat_of_solution_from_its_element_eV": 2.39, "chemical_potential_of_the_replaced_atom_for_that_heat_from_its_element_eV": -2.09, "heat_of_solution_at_saturation_eV": 3.98, "change_of_volume_Å3_per_solute_atom": 12.2, "strongest_binding_with_a_neighbouring_vacancy_eV": 0.45, "that_vacancy_is_of": "C"}, "ground_state": {"method": "r²SCAN", "program": "dft", "energy_above_hull_meV_per_atom": 0, "magnetic_order": "none"}, "notes_on_the_results": {"notes": ["Its heat of solution on C is 2.39 eV, counted from trigonal Se (space group P3_121). That is for the growth of the host that favours the solute most, with a chemical potential, counted from the element at 0 K, of −2.09 eV for C, in equilibrium with elemental Ta. It would be 3.25 eV on Ta, in the growth that favours each. So those differences aren't site preferences. In a growth in which the host is poorest in C, the Se prefers the site of C to that of Ta by 1.50 eV. In a growth in which the host is poorest in Ta, the Se prefers the site of Ta to that of C by 0.41 eV. At saturation the heat on C is 3.98 eV, with chemical potentials, counted from the elements at 0 K, of −1.52 eV for Se and −2.02 eV for C, in equilibrium with solid Ta₃Se from our own calculations and solid Ta₃Se₂ (structure by analogy). That heat depends on how stable solid Ta₃Se and solid Ta₃Se₂ really are, for which only a predicted structure was used. The higher that is, the less dissolves.", "Relaxing moves the nearest atoms: 6 Ta by 0.20 Å outwards on average. By the cell's stress and the host's bulk modulus, each atom of Se would swell the crystal by 12.2 Å³, or 88% of a mean atom's volume. For the fixed cell's strain, 0.12 eV has been taken off its energy there. For so large a misfit, larger cells changed the heats by up to 0.2 eV in our tests. No moment was put on the solute.", "Its binding energy with a vacancy of C at 3.11 Å is 0.45 eV, so they attract. There the Se, which is on C, moves 0.08 Å towards the empty site. That is counted from the solute and the vacancy in cells of their own, with every cell corrected for its strain. A lone vacancy takes 1.42 eV on C and 5.45 eV on Ta, in the growth for which the heat of solution is given.", "With a vacancy of Ta at 2.19 Å, the Se moves over half way into the empty site, and the cell lies 4.23 eV under the two apart. That can part into other defects than those two, so it isn't counted as a binding, though it may be bound.", "The remaining notes are on the crystal's structure and ground state.", "Learned potentials relaxed some other structures of this formula and put them higher, and DFT didn't calculate them, so one may still be lower."]}, "run_times": {"this_property": ["Choice of a supercell: 4 s on 16 vCPUs (Intel Xeon).", "r²SCAN single point, 3 runs (3 atoms, 4,374 k-points): 35 to 93 s each on 4 vCPUs, summing to 2.8 min.", "r²SCAN single point, 12 runs: from 26 s (53 atoms, 3×3×3 k-mesh, spin-polarised) to 4.4 min (53 atoms, 243 k-points) on 16 vCPUs (AMD EPYC), summing to 19 min.", "r²SCAN relaxation in a fixed cell, 12 runs (3×3×3 k-mesh): from 18 s (54 atoms, 4 steps) to 2.7 min (53 atoms, 13 steps) on 16 vCPUs (AMD EPYC), summing to 10 min.", "Together these used 8.0 vCPU-hours.", "Its runs, timed or not, include those on the perfect crystal, but not any shared ones behind its elements' energies and its competing phases."]}}